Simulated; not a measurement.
{"formula": "CaLaRh2Ga4", "space_group": "Amm2", "property": "orbital make-up of the electronic states", "method": {"name": "r²SCAN, with Löwdin's projections of the states", "program": "our DFT code", "known_error": "In our tests on 61 crystals, our DFT code and VASP agreed within 0.05 eV on a centre and 1 point on a share nine times in ten, but another choice of orbitals often changes a share by 10 to 60% of itself, and typically moves a centre by 0.1 eV, or by 0.3 for an early metal's d and 0.7 for a metal's p."}, "notes": ["Our DFT code projects the states on free atoms' orbitals, made orthogonal by Löwdin's method, and our own script averages over energy, so counts and shares are approximate.", "A shell's centre is the mean energy of the middle 80% of its filled states, over all its element's atoms, and its marks are the means around their 10% and 90% points. Its count includes its share of the bonds, so a formally empty shell has one too.", "Energies are from the Fermi level, and states are counted down to −12 eV, or −17 for La 5d, Ga 4s and Ga 4p. A shell may have gaps between its marks, so its centre is a mean and needn't be a level. Weight in a distant band can pull a mark far out, and the centre too.", "Densities of states are of both spins, and are converged to about 5%, except beside narrow peaks and in dips. Those at the Fermi level are averaged over about 0.1 eV, so beside a steep edge they take in its tail.", "The rest of the states lies in shells that aren't named, such as most elements' outer s, or in no orbital, as between the atoms. Most metals' empty p shells aren't projected on, so their neighbours' counts and shares take in part of that weight.", "The empty d shell of Ca is projected on for the shares, and not for the counts.", "The d shells of Ca and La are wide enough to take in part of the neighbours' states, so their weight in the filled states and at the Fermi level can be too high.", "The f shell of La is empty in the free atom, so its count is mixed in from other states, and its weight in the filled states and at the Fermi level depends much on the projection."], "values": {"filled_shells": {"La 5d": {"electrons_per_atom": 2.2, "centre_eV": -2.77, "lower_mark_eV": -6.8, "upper_mark_eV": -0.4}, "La 4f": {"electrons_per_atom": 0.2, "centre_eV": -1.76, "lower_mark_eV": -4.2, "upper_mark_eV": -0.3}, "Rh 4d": {"electrons_per_atom": 8.4, "centre_eV": -2.61, "lower_mark_eV": -4.3, "upper_mark_eV": -1.2}, "Ga 4s": {"electrons_per_atom": 1.2, "centre_eV": -6.55, "lower_mark_eV": -8.6, "upper_mark_eV": -2.3}, "Ga 4p": {"electrons_per_atom": 2.1, "centre_eV": -2.84, "lower_mark_eV": -6.8, "upper_mark_eV": -0.5}}, "states_at_the_fermi_level_per_eV_per_atom": 0.45, "mean_states_per_eV_per_atom_in_ranges_from_the_fermi_level": {"−1.5 to 0 eV": 0.55, "−0.3 to 0 eV": 0.44, "0 to 0.3 eV": 0.42, "0 to 1.5 eV": 0.41}, "shares_at_the_fermi_level_percent": {"Ga 4p": 40, "Rh 4d": 22, "La 5d": 15, "Ca 3d": 7, "Ga 4s": 6, "La 4f": 2, "the rest": 7}, "states_at_the_fermi_level_per_eV_per_atom_of_its_element": {"Ca 3d": 0.25, "La 5d": 0.53, "La 4f": 0.072, "Rh 4d": 0.39, "Ga 4s": 0.057, "Ga 4p": 0.36}}, "structure": {"cell": {"a": 7.296, "b": 4.186, "c": 10.24}, "sites": [["Ca", "2a", 0, 0, 0], ["La", "2b", 0.5, 0, 0.1221], ["Rh", "2a", 0, 0, 0.2761], ["Rh", "2b", 0.5, 0, 0.8534], ["Ga", "4c", 0.1892, 0, 0.7218], ["Ga", "4c", 0.2978, 0, 0.4027]], "relaxed_in": "r²SCAN", "starting_structure": "a calculated one from the Open Quantum Materials Database"}, "ground_state": {"method": "r²SCAN", "program": "our DFT code", "energy_above_hull_meV_per_atom": 37, "magnetic_order": "none"}, "notes_on_the_results": {"notes": ["Within 1.5 eV of the Fermi level the density of states, per eV and atom and averaged over about 0.1 eV, is highest (0.74) at −1.20 eV. Within 1.5 eV of the Fermi level it is lowest (0.27) at +1.15 eV."]}, "run_times": {"this_property": ["Our DFT code, r²SCAN single point with density of states, 2 runs (8 atoms, 405 k-points, 2,601-point k-mesh for the density of states): 45 to 49 s each on 16 vCPUs (AMD EPYC).", "Of these, the runs added for the analysis of the shells (methods run: r²SCAN) used 12 vCPU-minutes.", "Of these, the runs added for the analysis of the Fermi level (methods run: r²SCAN) used 13 vCPU-minutes.", "A calculation may also rest on runs that weren't added for it."]}}